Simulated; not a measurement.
{"formula": "Na3AlH6", "space_group": "P2_1/c", "property": "lattice thermal conductivity", "of": {"temperature_K": 300}, "method": {"name": "the phonons' Boltzmann equation with three-phonon, four-phonon and isotope scattering, and wave-like tunnelling between branches, on forces from r²SCAN", "program": "The DFT code, phono3py 4.13 and FourPhonon 1.3, with our own scripts for the force constants", "known_error": "In our test of r²SCAN near 300 K on 7 crystals with such strongly damped phonons, it was typically a factor of 1.4 from the measured value, and mostly too low. None of those was a metal or a magnet, or held hydrogen."}, "notes": ["The conductivity is a mean over directions, for the perfect lattice as it is at 0 K, whether or not that survives to this temperature.", "The force constants were fitted to the forces in 70 randomly displaced supercells, with Born charges found by perturbation theory with r²SCAN.", "The strongest bonds set the cubic forces' share, which says little of a loosely held atom.", "The carriers' medians are weighted by the heat that each mode carries, and that of the free path needn't be the product of the other two. These medians follow whichever modes still carry the heat, so more scattering can raise them.", "Branches are counted from the lowest at each wavevector.", "The phonons' mesh has 315 wavevectors, and a listed mode's share of the heat is that of all its equivalent wavevectors together. The modes nearest Γ also stand for the longer waves that the mesh misses, so their shares, and those of the lowest frequencies, depend on the mesh. The four-phonon rates are sampled at random, so the lifetime and share of a mode that is scattered mostly that way can be far off.", "Tunnelling between branches is in the conductivity, and is left out of the shares of the heat and of the medians.", "Hydrogen's zero-point motion is large, and its effect on the force constants is left out. In our test, r²SCAN gave LiH 1.5 times its measured conductivity, and NaH 3 times a pressed pellet's.", "An element's sites are numbered in the order in which the structure lists them.", "Wavevectors q are in the reciprocal axes of the conventional cell.", "The remaining notes are on the crystal's structure and ground state.", "The gap in r²SCAN is typically 20 to 30% too narrow, by our tests."], "caution": "Some of these results are doubtful; see the notes after them.", "structure": {"cell": {"a": 5.312, "b": 5.503, "c": 9.297, "beta": 124.8}, "sites": [["Na", "2a", 0, 0, 0], ["Na", "4e", 0.2581, 0.0482, 0.7474], ["Al", "2d", 0.5, 0, 0.5], ["H", "4e", 0.1841, 0.045, 0.283], ["H", "4e", 0.2732, 0.6699, 0.0443], ["H", "4e", 0.3994, 0.2327, 0.0612]], "relaxed_in": "r²SCAN", "starting_structure": "a measured one, of the deuterated compound, from the Crystallography Open Database"}, "values": {"conductivity_W_per_m_K": 2.3, "conductivity_by_axis_W_per_m_K": {"a": 2.1, "b": 2.3, "c": 2.4}, "principal_conductivities_W_per_m_K": [2.1, 2.3, 2.5], "isotopically_pure_conductivity_W_per_m_K": 2.3, "conductivity_in_100_nm_grains_W_per_m_K": 1.9, "conductivity_by_axis_within_one_100_nm_grain_W_per_m_K": {"a": 1.8, "b": 1.9, "c": 2.0}, "frequency_below_which_heat_is_carried_in_100_nm_grains_cm-1": {"50%": 70, "90%": 187}, "percent_of_heat_by_the_lowest_three_branches_in_100_nm_grains": 70, "lattice_thermal_diffusivity_mm2_per_s": 1.2, "isochoric_heat_capacity_MJ_per_m3_K": 2.0, "heat_carriers": {"median_free_path_nm": 21, "median_speed_km_per_s": 3.3, "median_lifetime_ps": 4.6, "percent_of_heat_capacity_that_carries_half_the_heat": 0.6}, "frequency_below_which_heat_is_carried_cm-1": {"50%": 66, "90%": 177}, "percent_of_heat_by_frequency_cm-1": {"0 to 50": 24, "50 to 75": 37, "75 to 100": 16, "100 to 125": 5, "125 to 150": 4, "150 to 175": 4, "175 to 200": 5, "200 to 225": 2, "over 225": 4}, "percent_of_heat_by_branch": {"1": 24, "2": 24, "3": 28, "4": 2, "5": 2, "6": 1, "7 to 60": 19}, "modes_that_carry_the_most_heat": [{"branch": 3, "at": "q = (0, 0, 1/5)", "equivalent_wavevectors": 2, "frequency_cm-1": 55, "speed_km_per_s": 6.3, "lifetime_ps": 9.7, "percent_of_heat": 4.2}, {"branch": 3, "at": "q = (1/9, 1/7, −1/5)", "equivalent_wavevectors": 4, "frequency_cm-1": 71, "speed_km_per_s": 5.6, "lifetime_ps": 6.8, "percent_of_heat": 4.1}, {"branch": 3, "at": "q = (0, 1/7, 0)", "equivalent_wavevectors": 2, "frequency_cm-1": 55, "speed_km_per_s": 6.0, "lifetime_ps": 9.0, "percent_of_heat": 4.1}, {"branch": 3, "at": "q = (1/9, 0, −1/5)", "equivalent_wavevectors": 2, "frequency_cm-1": 52, "speed_km_per_s": 6.4, "lifetime_ps": 8.6, "percent_of_heat": 3.6}, {"branch": 3, "at": "q = (1/9, 1/7, 0)", "equivalent_wavevectors": 4, "frequency_cm-1": 79, "speed_km_per_s": 6.0, "lifetime_ps": 4.6, "percent_of_heat": 3.3}, {"branch": 3, "at": "q = (0, 1/7, 1/5)", "equivalent_wavevectors": 4, "frequency_cm-1": 79, "speed_km_per_s": 5.9, "lifetime_ps": 4.5, "percent_of_heat": 3.0}, {"branch": 3, "at": "q = (1/9, 0, 0)", "equivalent_wavevectors": 2, "frequency_cm-1": 54, "speed_km_per_s": 6.2, "lifetime_ps": 6.7, "percent_of_heat": 2.8}, {"branch": 1, "at": "q = (0, 1/7, 0)", "equivalent_wavevectors": 2, "frequency_cm-1": 30, "speed_km_per_s": 3.3, "lifetime_ps": 19, "percent_of_heat": 2.6}], "heat_capacity_weighted_anharmonic_linewidth_percent_of_frequency": 5.8, "cubic_forces_at_classical_thermal_displacements_percent_of_harmonic": 22, "four_phonon_percent_of_heat_carrying_phonons_scattering": 18, "tunnelling_percent_of_conductivity": 18}, "ground_state": {"method": "r²SCAN", "program": "dft", "energy_above_hull_meV_per_atom": 0, "magnetic_order": "none"}, "notes_on_the_results": {"notes": ["The direction of the lowest principal value lies 5° from a.", "The conductivity would be 20% higher without four-phonon scattering, and unchanged in the relaxation-time approximation.", "Our own correction for the longest sound waves, which phono3py's mesh samples poorly, gives 16% of the conductivity.", "The grains' walls are taken to scatter every phonon. The conductivity in grains includes 0.42 W/(m K) of tunnelling, which was calculated again with the walls' scattering added to the modes' widths. The values by axis within one grain include tunnelling.", "Tunnelling isn't calculated again for the mean values without four-phonon scattering and with one isotope of each element, but is held at 0.42 W/(m K).", "By the fitted force constants, the lowest optical mode at Γ is 109 cm⁻¹, moving the atoms mostly along c, with 83% of its kinetic energy on Na (71% on Na2 and 12% on Na1) and 15% on Al; and the lowest mode of the waves that double the cell, at q = (1/2, 0, 0), is 58 cm⁻¹, with 95% of its kinetic energy on Na (49% on Na2 and 46% on Na1). A mode can be low because its atoms are heavy, so these shares needn't show which atom is held most loosely.", "At 300 K its phonons are strongly damped. Heat then also shifts their frequencies, which is left out, and can change the value by a third or more.", "A separate calculation of its harmonic spectrum, by frozen waves, found no imaginary mode at its own wavevectors."]}, "run_times": {"this_property": ["Drawing of randomly displaced supercells: 3 s on 4 vCPUs (AMD EPYC).", "r²SCAN single point, 74 runs: from 5 s (60 atoms, 12 k-points) to 18 s (100 atoms, 18 k-points) on 16 vCPUs (AMD EPYC), summing to 13 min.", "r²SCAN DFPT permittivity and Born charges with their ground state (20 atoms, 36 k-points, further k-points of its own for the field's response): 14 s on 16 vCPUs (AMD EPYC).", "phono3py and FourPhonon, phonon Boltzmann transport with three-phonon scattering and randomly sampled four-phonon processes, after a fit of force constants to given forces (20 atoms, 315 three-phonon q-points): 5.1 min on 16 vCPUs (AMD EPYC).", "Together these used 4.9 vCPU-hours."]}}